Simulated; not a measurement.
{"material": "amorphous SiO₂/largely crystalline HfO₂ with an oxide layer of 75% Ti and 25% Tc", "family": "dipole layers between amorphous silica and largely crystalline hafnia", "design": {"dopant": "Tc", "codopant": "Ti", "share": 75}, "added_cations_1e14_per_cm2": {"Tc": 1.81, "Ti": 5.44}, "method": "Learned potentials made this structure. NEP89 quenched the two films, and PET-MAD relaxed them, and then, with every mass set to 25 u, melted the middle of the stack at 5000 K, held it at 3200 K for 4.5 ps, cooled it to 1400 K in 9 ps and then to 100 K, and relaxed it. r²SCAN at 500 eV (PAW, Γ point, dipole correction) then relaxed it for up to 12 steps, towards 0.12 eV/Å. Atoms tagged 0 stayed where the potentials put them, and those tagged 2 moved as one body. The undoped stacks' and crystalline oxides' values were calculated beforehand in the DFT code, with the same PAW files. A threshold shift is the vacuum step of a blank, which is the same stack with a layer of HfO₂, less this stack's. In trials with Tc alone, no chain of bonds joined the silica to the hafnia in 8 of 11 cells. The shift of such a cell is that of two separate faces with the oxide between them, and not of a bonded gate stack.", "check_against_measurements": "This method missed its check: for six elements, differences between mean shifts were 0.32 V off, where 0.25 was allowed and predicting no change gives 0.44. That supports a large change's direction, and not its size. The other quantities are unchecked. No measured shift was compared for Tc. Measured with Ti alone, in other stacks: about +0.25 V for 1 nm of its oxide (Maeng et al., Applied Physics Letters 96, 082905, 2010).", "limits": "There is no silicon channel, gate metal or fixed charge, and the layer was put at the interface by hand. The potentials have no explicit long-range electrostatics. PET-MAD's energies favour large dipoles more than r²SCAN's do, so it probably exaggerates differences between layers. The slab's free faces can set its gap. The melt's height is fixed by an assumed volume for each oxide, which the added thickness mostly repeats.", "note": "This is one small glass. Its step scatters from glass to glass by 0.6 to 1.2 V, depending on the layer, so only the mean of many is a prediction. A state's shares are as the DFT code divides it among the atoms, and another division would give other shares.", "zero_of_the_shifts": "The blank only adds HfO₂ to HfO₂, which should shift nothing, yet its vacuum step lies 0.26 ± 0.05 V from that of the stack with no layer, for an unknown cause. So the zero of these shifts is unsure by about that much, and those from the blank were mostly more negative than the measured ones.", "threshold_shift_of_all_cells_V": {"mean": -0.349, "standard_error": 0.079, "cells": 114, "mean_from_the_stack_with_no_layer": -0.101}, "r2SCAN": {"vacuum_step_hafnia_less_silica_eV": -1.338, "slab_gap_eV": 1.275, "highest_filled_state_shares": {"O": 0.95, "Si": 0.03, "Hf": 0.0, "Ti": 0.02, "Tc": 0.0}, "lowest_empty_state_shares": {"O": 0.45, "Si": 0.01, "Hf": 0.0, "Ti": 0.03, "Tc": 0.5}, "threshold_shift_V": -0.211, "largest_force_left_eV_per_angstrom": 0.042, "dopants": {"Tc": {"effective_coordination_number": 4.29, "oxygen_bond_angstrom": 1.762, "share_of_its_oxygens_on_Si": 0.11, "share_of_its_oxygens_on_Hf": 0.22}, "Ti": {"effective_coordination_number": 4.28, "oxygen_bond_angstrom": 1.863, "share_of_its_oxygens_on_Si": 0.31, "share_of_its_oxygens_on_Hf": 0.58}}, "Si_O_Si_bridges": 43, "oxygens_on_one_Si": 10, "O_O_bonds": 0}, "structure_from_the_learned_potentials": {"cell_angstrom": [10.5, 10.5, 30.0], "elements": "O O Si O O O O O O O Si O O O Si Si O O Si Si O O Si Si O O Si O Si Si O Si Si Si Si Si O Si Si O Si O Si O O O O O Si O O O O O O Si O O O O O O O Si O O Si O O O O O Hf O O Hf O O O O O Hf Hf Hf O Hf O O O O Hf O O O Hf O O Hf Hf O O O O O O O Hf O O O Hf Hf Hf O O O O O O O O Hf O O O Hf Hf Hf O Hf O Hf O O Hf O O O O Hf Hf Hf O O O O O Ti O Tc O O O O O O Ti O O O O O Tc Ti O O O O Ti Ti Ti", "tags": "010111010010110100001001011111000111000000000101000011110111110111111000211212212211112222212211112211211212211121122121221121121222211211221221111111111111111111111111111", "positions_angstrom": [[8.918, 8.432, 8.49], [0.479, 0.709, 11.392], [9.775, 1.052, 7.256], [7.958, 10.125, 10.242], [7.263, 7.654, 10.479], [5.651, 0.538, 11.141], [4.837, 8.443, 8.088], [6.573, 3.249, 13.197], [6.283, 1.078, 8.704], [0.777, 1.049, 6.669], [6.549, 7.691, 11.952], [5.702, 6.305, 5.66], [9.567, 8.276, 11.354], [4.759, 6.454, 10.05], [7.134, 6.383, 6.532], [9.249, 8.198, 13.001], [3.78, 4.45, 5.405], [2.109, 9.531, 5.544], [1.842, 8.138, 6.386], [5.511, 2.351, 8.058], [10.486, 4.846, 15.745], [2.535, 3.349, 7.358], [4.111, 5.93, 6.055], [7.818, 3.8, 10.431], [6.579, 3.515, 7.835], [7.038, 0.076, 19.217], [0.417, 1.557, 10.02], [4.116, 4.572, 12.046], [9.301, 5.829, 15.133], [8.527, 8.614, 10.085], [4.159, 5.885, 7.679], [8.142, 3.76, 7.558], [2.794, 3.078, 8.928], [3.004, 1.262, 13.069], [2.693, 3.794, 11.627], [8.128, 3.79, 13.219], [8.94, 2.442, 6.957], [2.239, 0.499, 6.242], [9.228, 8.556, 6.899], [8.087, 7.658, 6.13], [5.133, 6.892, 8.522], [8.111, 5.044, 6.532], [3.501, 2.99, 6.094], [4.367, 2.756, 9.127], [4.866, 2.257, 6.584], [10.446, 2.936, 10.753], [2.849, 6.98, 5.736], [6.287, 4.382, 10.378], [3.508, 9.333, 8.417], [3.264, 0.193, 7.523], [6.653, 6.576, 8.074], [2.259, 8.384, 7.954], [5.221, 8.581, 11.866], [1.474, 3.877, 12.671], [3.061, 2.2, 11.73], [4.503, 9.918, 11.348], [0.204, 7.961, 6.442], [2.478, 4.213, 10.062], [7.664, 2.194, 10.632], [6.045, 6.192, 12.321], [5.029, 5.8, 17.224], [9.71, 6.915, 13.943], [8.663, 4.085, 9.068], [6.917, 0.845, 10.187], [3.62, 9.691, 9.992], [8.427, 4.472, 11.767], [5.282, 5.363, 11.148], [1.835, 1.82, 9.274], [9.247, 2.621, 13.397], [9.102, 10.183, 6.647], [2.8, 1.732, 5.311], [9.939, 0.973, 8.876], [10.39, 8.06, 24.262], [5.054, 10.392, 20.844], [7.176, 2.56, 18.919], [6.889, 2.812, 24.264], [1.152, 5.448, 21.032], [1.642, 4.106, 24.636], [3.389, 1.337, 22.875], [8.605, 7.99, 20.36], [10.388, 9.312, 22.678], [3.389, 2.811, 24.262], [8.714, 1.26, 19.478], [10.355, 9.032, 20.581], [1.57, 10.495, 20.997], [8.41, 7.111, 18.382], [8.64, 1.667, 24.689], [3.389, 6.588, 22.877], [6.89, 6.587, 22.876], [8.638, 9.356, 24.636], [8.64, 5.475, 23.164], [0.065, 0.158, 16.09], [10.39, 6.59, 22.873], [1.638, 1.665, 24.687], [1.501, 1.367, 19.312], [7.017, 5.345, 18.932], [1.435, 3.005, 20.554], [3.685, 3.579, 20.57], [3.39, 8.061, 24.264], [5.139, 1.665, 24.688], [10.246, 2.389, 18.544], [0.05, 7.783, 18.659], [10.389, 1.338, 22.876], [2.625, 10.098, 18.614], [8.61, 6.421, 16.496], [5.14, 6.915, 24.688], [5.019, 6.473, 19.432], [6.888, 9.311, 22.68], [10.388, 4.062, 22.682], [2.181, 5.919, 17.088], [6.788, 9.043, 20.515], [6.413, 3.961, 17.506], [6.891, 8.06, 24.263], [6.54, 7.818, 18.833], [8.712, 5.192, 21.077], [5.135, 4.106, 24.637], [8.636, 4.107, 24.638], [4.916, 3.448, 18.682], [6.89, 1.338, 22.876], [3.429, 1.725, 19.837], [8.642, 6.915, 24.689], [5.139, 0.225, 23.163], [8.763, 10.471, 21.074], [10.396, 5.061, 18.801], [3.389, 4.061, 22.678], [5.409, 1.388, 19.342], [7.089, 3.967, 20.609], [1.638, 0.226, 23.161], [5.506, 2.641, 21.019], [5.139, 5.476, 23.164], [5.138, 9.355, 24.637], [8.638, 0.226, 23.163], [6.889, 4.06, 22.68], [5.303, 5.191, 21.016], [3.289, 9.134, 20.432], [1.637, 9.356, 24.634], [10.326, 10.406, 18.992], [8.411, 3.698, 17.05], [3.389, 9.31, 22.679], [10.389, 2.811, 24.264], [1.621, 6.454, 19.32], [1.638, 5.476, 23.164], [1.638, 6.915, 24.688], [1.603, 7.954, 20.745], [9.883, 9.494, 13.781], [3.575, 10.347, 12.586], [5.72, 3.514, 15.708], [10.27, 9.306, 17.304], [7.609, 8.223, 13.05], [1.063, 9.658, 14.731], [2.148, 1.907, 17.439], [8.846, 2.732, 20.815], [0.764, 8.313, 15.929], [3.734, 7.641, 15.562], [3.725, 4.975, 14.847], [1.76, 8.68, 13.564], [10.088, 3.897, 17.326], [5.029, 7.914, 20.85], [1.488, 1.11, 13.675], [3.368, 7.631, 18.952], [8.196, 4.884, 14.396], [4.889, 0.847, 17.454], [3.62, 6.094, 16.166], [0.296, 2.326, 12.486], [3.237, 5.214, 19.492], [2.662, 10.181, 15.489], [8.593, 8.893, 17.376], [4.004, 2.015, 14.128], [10.362, 4.112, 20.657], [3.19, 0.517, 17.08], [5.036, 3.489, 14.113]]}, "structure_after_r2SCAN": {"cell_angstrom": [10.5, 10.5, 30.0], "elements": "O O Si O O O O O O O Si O O O Si Si O O Si Si O O Si Si O O Si O Si Si O Si Si Si Si Si O Si Si O Si O Si O O O O O Si O O O O O O Si O O O O O O O Si O O Si O O O O O Hf O O Hf O O O O O Hf Hf Hf O Hf O O O O Hf O O O Hf O O Hf Hf O O O O O O O Hf O O O Hf Hf Hf O O O O O O O O Hf O O O Hf Hf Hf O Hf O Hf O O Hf O O O O Hf Hf Hf O O O O O Ti O Tc O O O O O O Ti O O O O O Tc Ti O O O O Ti Ti Ti", "tags": "010111010010110100001001011111000111000000000101000011110111110111111000211212212211112222212211112211211212211121122121221121121222211211221221111111111111111111111111111", "positions_angstrom": [[8.918, 8.432, 8.49], [0.437, 0.832, 11.42], [9.775, 1.052, 7.256], [7.974, 10.214, 10.21], [7.269, 7.761, 10.475], [5.668, 0.599, 11.144], [4.837, 8.443, 8.088], [6.619, 3.497, 13.133], [6.283, 1.078, 8.704], [0.777, 1.049, 6.669], [6.585, 7.834, 11.955], [5.702, 6.305, 5.66], [9.622, 8.453, 11.258], [4.757, 6.546, 10.062], [7.134, 6.383, 6.532], [9.312, 8.499, 12.881], [3.78, 4.45, 5.405], [2.109, 9.531, 5.544], [1.842, 8.138, 6.386], [5.511, 2.351, 8.058], [10.647, 5.213, 15.45], [2.535, 3.349, 7.358], [4.111, 5.93, 6.055], [7.805, 3.868, 10.418], [6.579, 3.515, 7.835], [7.19, 0.72, 18.898], [0.391, 1.612, 10.016], [4.14, 4.74, 12.035], [9.416, 6.18, 14.935], [8.531, 8.708, 10.045], [4.159, 5.885, 7.679], [8.142, 3.76, 7.558], [2.794, 3.078, 8.928], [3.104, 1.47, 13.039], [2.733, 3.944, 11.565], [8.177, 4.043, 13.174], [8.94, 2.442, 6.957], [2.239, 0.499, 6.242], [9.228, 8.556, 6.899], [8.087, 7.658, 6.13], [5.133, 6.892, 8.522], [8.111, 5.044, 6.532], [3.501, 2.99, 6.094], [4.367, 2.756, 9.127], [4.866, 2.257, 6.584], [10.443, 3.032, 10.694], [2.849, 6.98, 5.736], [6.286, 4.479, 10.366], [3.508, 9.333, 8.417], [3.264, 0.193, 7.523], [6.653, 6.576, 8.074], [2.259, 8.384, 7.954], [5.217, 8.666, 11.904], [1.495, 4.026, 12.572], [3.204, 2.387, 11.7], [4.509, 9.997, 11.344], [0.204, 7.961, 6.442], [2.514, 4.287, 9.995], [7.636, 2.272, 10.652], [6.106, 6.316, 12.322], [5.124, 6.429, 16.855], [9.859, 7.238, 13.776], [8.663, 4.085, 9.068], [6.919, 0.912, 10.187], [3.631, 9.72, 9.994], [8.467, 4.618, 11.681], [5.335, 5.495, 11.148], [1.837, 1.84, 9.31], [9.275, 2.871, 13.412], [9.102, 10.183, 6.647], [2.8, 1.732, 5.311], [9.939, 0.973, 8.876], [10.536, 8.782, 23.939], [5.194, 11.074, 20.529], [7.278, 3.199, 18.652], [7.035, 3.534, 23.941], [1.34, 6.129, 20.727], [1.788, 4.827, 24.313], [3.536, 2.058, 22.552], [8.745, 8.684, 20.096], [10.534, 10.033, 22.355], [3.536, 3.532, 23.939], [8.855, 1.923, 19.133], [10.508, 9.711, 20.293], [1.708, 11.187, 20.652], [8.582, 7.615, 18.214], [8.786, 2.388, 24.366], [3.536, 7.309, 22.554], [7.037, 7.308, 22.553], [8.784, 10.077, 24.313], [8.786, 6.196, 22.84], [0.105, 0.585, 15.764], [10.537, 7.311, 22.55], [1.785, 2.386, 24.364], [1.671, 2.01, 18.926], [7.157, 5.96, 18.607], [1.525, 3.68, 20.14], [3.823, 4.264, 20.251], [3.536, 8.783, 23.94], [5.285, 2.386, 24.365], [10.409, 2.956, 18.119], [0.17, 8.386, 18.424], [10.535, 2.06, 22.553], [2.838, 10.758, 18.305], [8.823, 6.766, 16.348], [5.286, 7.636, 24.365], [5.144, 7.16, 19.116], [7.035, 10.032, 22.357], [10.535, 4.784, 22.359], [2.274, 6.565, 16.8], [6.923, 9.705, 20.2], [6.548, 4.577, 17.21], [7.037, 8.781, 23.94], [6.713, 8.417, 18.578], [8.828, 5.908, 20.745], [5.282, 4.827, 24.314], [8.782, 4.828, 24.315], [5.05, 4.119, 18.391], [7.036, 2.059, 22.553], [3.556, 2.419, 19.521], [8.788, 7.636, 24.366], [5.286, 0.946, 22.84], [8.942, 11.199, 20.748], [10.458, 5.699, 18.554], [3.535, 4.783, 22.355], [5.531, 2.039, 19.033], [7.214, 4.627, 20.306], [1.784, 0.947, 22.838], [5.628, 3.316, 20.721], [5.285, 6.197, 22.841], [5.285, 10.077, 24.314], [8.784, 0.948, 22.84], [7.035, 4.782, 22.357], [5.442, 5.882, 20.686], [3.431, 9.814, 20.136], [1.784, 10.077, 24.311], [10.452, 11.017, 18.654], [8.475, 4.121, 16.712], [3.536, 10.031, 22.356], [10.536, 3.532, 23.941], [1.782, 7.128, 19.029], [1.785, 6.197, 22.841], [1.784, 7.636, 24.365], [1.757, 8.639, 20.449], [9.888, 9.813, 13.66], [3.624, 10.531, 12.574], [5.709, 4.048, 15.499], [10.314, 9.846, 17.063], [7.668, 8.43, 12.994], [1.138, 9.956, 14.545], [2.332, 2.449, 17.034], [9.025, 3.444, 20.426], [0.823, 8.705, 15.776], [3.796, 8.013, 14.994], [3.664, 5.298, 14.667], [1.709, 9.024, 13.273], [10.116, 4.508, 17.076], [5.158, 8.593, 20.541], [1.563, 1.388, 13.581], [3.501, 8.306, 18.653], [8.267, 5.252, 14.233], [5.06, 1.51, 17.135], [3.683, 6.574, 15.82], [0.292, 2.502, 12.445], [3.384, 5.879, 19.146], [2.732, 10.468, 15.292], [8.672, 9.337, 17.085], [4.059, 2.224, 14.149], [10.506, 4.81, 20.38], [3.391, 1.084, 16.713], [5.034, 3.767, 13.946]]}, "run_times": ["melt and quench of 2 cells with the learned potential PET-MAD, 64 runs (171 atoms): 2,274 to 5,690 s each on 4 vCPUs (AMD EPYC, Intel Xeon).", "r²SCAN relaxation, 128 runs (171 atoms): 137 to 883 s each on 16 vCPUs (AMD EPYC, Intel Xeon).", "HSE06 single point, 3 runs (171 atoms): 1,009 to 1,162 s each on 16 vCPUs (AMD EPYC)."]}